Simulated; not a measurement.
{"formula": "Ti4WAl3", "space_group": "P4/mmm", "property": "plasma frequency and Fermi velocity", "method": {"name": "r²SCAN", "program": "The DFT code and BoltzTraP2 26.3.1", "known_error": "In our tests on 28 metals, its plasma frequencies missed the measured ones by 13% in the median and were mostly too high, most of all in the magnets Fe and FeSn, at 1.7 and 2.6 times the measured."}, "notes": ["BoltzTraP2 interpolated the bands from 168 irreducible k-points. The sums over the Fermi surface are at 300 K, without spin–orbit coupling. The plasma frequency is Drude's, unscreened. All electrons are taken to have one mean free path λ, which isn't calculated. Correlations that make electrons heavier are left out.", "These are the figures of the magnetic order that is given, and can change much with that order."], "caution": "The crystal's structure or ground state is in some doubt; see the notes after the results.", "values": {"plasma_frequency_eV": 2.21, "rms_fermi_velocity_1e5_m_per_s": 1.89, "resistivity_times_mean_free_path_1e-16_ohm_m2": 20.5, "lowest_plasma_frequency_eV": 2.2, "highest_plasma_frequency_eV": 2.25, "resistivity_times_mean_free_path_along_best_axis_1e-16_ohm_m2": 20.4, "resistivity_times_mean_free_path_along_worst_axis_1e-16_ohm_m2": 20.8, "spin_polarisation_of_current_percent": 16}, "structure": {"cell": {"a": 4.509, "c": 6.273}, "sites": [["Ti", "4i", 0, 0.5, 0.2456], ["W", "1a", 0, 0, 0], ["Al", "1b", 0, 0, 0.5], ["Al", "1c", 0.5, 0.5, 0], ["Al", "1d", 0.5, 0.5, 0.5]], "relaxed_in": "r²SCAN", "starting_structure": "a calculated one from the Alexandria database"}, "ground_state": {"method": "r²SCAN", "program": "dft", "energy_above_hull_meV_per_atom": 35, "magnetic_order": "ferromagnetic", "kind_of_order_is_decided_in_this_method": false}, "notes_on_the_results": {"notes": ["The plasma frequency is 2.20 eV in the ab plane and 2.25 along c, with a root mean square of 2.21.", "The resistivity times λ is 20.4 × 10⁻¹⁶ Ω m² in the ab plane and 20.8 along c, with a harmonic mean of 20.5.", "The mean plasma frequency is 1.68 eV for the majority spin and 1.44 eV for the minority spin, which add in squares. In these sums the two spins have 0.61 and 0.23 states per eV and atom, with root-mean-square velocities of 1.69 and 2.35 × 10⁵ m/s. With one relaxation time, the current's spin polarisation is 16%, in favour of the majority spin.", "The remaining notes are on the crystal's structure and ground state.", "The crystal's relaxation moved far from the starting structure.", "The crystal's relaxation began in space group Pmma with 16 atoms in the primitive cell, and ended within 0.03 Å of the higher symmetry of space group P4/mmm.", "The magnetic order is undecided, since the lowest states are too close to rank with confidence. DFT often gives a metal weak moments that the real one lacks, so this one's may not be real."]}, "run_times": {"this_property": ["r²SCAN single point with band energies, 3 runs (8 atoms, 720 k-points, spin-polarised): from 10 s (bands at 72 k-points) to 17 s (bands at 320 k-points) on 16 vCPUs (AMD EPYC), summing to 38 s.", "BoltzTraP2, band interpolation and Boltzmann transport, 2 runs (8 atoms, 13 bands): 4 s (72 irreducible k-points) and 5 s (168 irreducible k-points) on 4 vCPUs (Intel Xeon).", "Together these used 11 vCPU-minutes."]}}